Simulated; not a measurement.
{"formula": "Ca3Pt3In", "space_group": "Cmcm", "property": "orbital make-up of the electronic states", "method": {"name": "r²SCAN, with Löwdin's projections of the states", "program": "our DFT code", "known_error": "In our tests on 61 crystals, our DFT code and VASP agreed within 0.05 eV on a centre and 1 point on a share nine times in ten, but another choice of orbitals often changes a share by 10 to 60% of itself, and typically moves a centre by 0.1 eV, or by 0.3 for an early metal's d and 0.7 for a metal's p."}, "notes": ["Our DFT code projects the states on free atoms' orbitals, made orthogonal by Löwdin's method, and our own script averages over energy, so counts and shares are approximate.", "A shell's centre is the mean energy of the middle 80% of its filled states, over all its element's atoms, and its marks are the means around their 10% and 90% points. Its count includes its share of the bonds, so a formally empty shell has one too.", "Energies are from the Fermi level, and states are counted down to −12 eV, or −17 for In 5s and In 5p. A shell may have gaps between its marks, so its centre is a mean and needn't be a level. Weight in a distant band can pull a mark far out, and the centre too.", "Densities of states are of both spins, and are converged to about 5%, except beside narrow peaks and in dips. Those at the Fermi level are averaged over about 0.1 eV, so beside a steep edge they take in its tail.", "The rest of the states lies in shells that aren't named, such as most elements' outer s, or in no orbital, as between the atoms. Most metals' empty p shells aren't projected on, so their neighbours' counts and shares take in part of that weight.", "The empty d shell of Ca is projected on for the shares, and not for the counts.", "The d shell of Ca is wide enough to take in part of the neighbours' states, so its weight at the Fermi level can be too high.", "These states are calculated without spin–orbit coupling, which would split In 5p and Pt 5d."], "values": {"filled_shells": {"Pt 5d": {"electrons_per_atom": 9.3, "centre_eV": -3.21, "lower_mark_eV": -4.4, "upper_mark_eV": -1.8}, "In 5s": {"electrons_per_atom": 1.5, "centre_eV": -5.97, "lower_mark_eV": -7.8, "upper_mark_eV": -1.2}, "In 5p": {"electrons_per_atom": 2.5, "centre_eV": -3.05, "lower_mark_eV": -5.4, "upper_mark_eV": -0.5}}, "states_at_the_fermi_level_per_eV_per_atom": 0.36, "mean_states_per_eV_per_atom_in_ranges_from_the_fermi_level": {"−1.5 to 0 eV": 0.38, "−0.3 to 0 eV": 0.35, "0 to 0.3 eV": 0.39, "0 to 1.5 eV": 0.56}, "shares_at_the_fermi_level_percent": {"Ca 3d": 27, "Pt 5d": 22, "In 5p": 18, "In 5s": 3, "the rest": 30}, "states_at_the_fermi_level_per_eV_per_atom_of_its_element": {"Ca 3d": 0.23, "Pt 5d": 0.18, "In 5s": 0.077, "In 5p": 0.47}}, "structure": {"cell": {"a": 4.392, "b": 10.428, "c": 14.028}, "sites": [["Ca", "4c", 0, 0.0142, 0.25], ["Ca", "8f", 0, 0.2956, 0.1073], ["Pt", "4c", 0, 0.7226, 0.25], ["Pt", "8f", 0, 0.4109, 0.5905], ["In", "4a", 0, 0, 0]], "relaxed_in": "r²SCAN", "starting_structure": "a calculated one from the Alexandria database"}, "ground_state": {"method": "r²SCAN", "program": "our DFT code", "energy_above_hull_meV_per_atom": 29, "magnetic_order": "none"}, "notes_on_the_results": {"notes": ["Within 1.5 eV of the Fermi level the density of states, per eV and atom and averaged over about 0.1 eV, is highest (0.70) at the upper end of that range. Within 1.5 eV of the Fermi level it is lowest (0.27) at the lower end of that range."]}, "run_times": {"this_property": ["Our DFT code, r²SCAN single point with density of states, 2 runs (14 atoms, 243 k-points, 1,280-point k-mesh for the density of states): 55 to 69 s each on 16 vCPUs.", "Of these, the runs added for the analysis of the shells (methods run: r²SCAN) used 18 vCPU-minutes.", "Of these, the runs added for the analysis of the Fermi level (methods run: r²SCAN) used 15 vCPU-minutes.", "A calculation may also rest on runs that weren't added for it."]}}